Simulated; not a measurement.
{"film": "amorphous Ga–Zn oxide (Ga:Zn = 2:1)", "defect": "an oxygen vacancy", "method": "Plane-wave PAW DFT in VASP 6.6.1, with the potentials In_d, Ga_d_GW, Zn, O and H, at 450 eV, in a periodic amorphous cell of about 72 metal atoms, made self-consistent at the one k-point (¼, ¼, ¼). Each run begins with a rough one in PBEsol, which in a charged cell gives a BRMIX warning, as it starts from neutral atoms. Every run is a single point at a structure that r²SCAN relaxed in our DFT code, in a cell that a learned potential had quenched. A defect's structure is a minimum from a search about one site. It needn't be the lowest there, nor its charge the stable one. The cell has one defect for about 100 O, and a uniform background cancels any charge. Its O are matched to the perfect film's by the least movement, which also names any vacant site, and a distance from the defect is from the nearest of that site and its H. r²SCAN and LAK are meta-GGAs, and HSE06 is a screened hybrid. A hyperfine coupling, as ESR or ENDOR sees it, is between the cell's one unpaired electron and a nucleus, with the atoms at rest, scalar relativity and no spin–orbit coupling. It has an isotropic (Fermi contact) part and a dipolar one, and its principal values include both. The core's polarisation is included for O, and left out for the metals. The nuclear g-factors are 5.586 for ¹H, −0.758 for ¹⁷O, 1.231 for ¹¹⁵In, 1.344 for ⁶⁹Ga and 0.350 for ⁶⁷Zn, from PySCF's table. An atom's spin is that within its own sphere, so the atoms' spins add up to less than one, and H's small sphere holds only about 37% of a neutral H atom's. The spread is the share of the atoms over which the spin lies, by the participation ratio of their spins' sizes. The pattern's standard deviation is that in field of all the ESR lines together, resolved splittings included, from the couplings of all the cell's In, Ga and H, taken as those isotopes, over all directions, at a g of 2 and in a much greater field. It isn't one line's width, and where one nucleus gives most of it, ESR may see separate lines. In, Ga and Zn count as bonded to O within 2.65, 2.35 and 2.5 Å, and to H within 2.45, 2.2 and 2.25, and H to O within 1.3.", "film's_making": "The film is modelled by 8 cubic, periodic and stoichiometric cells of 168 atoms, with no surface and no hydrogen of their own. A learned potential cooled each from a melt, at 10 K/ps from 1,900 to 700 K, at no pressure. r²SCAN relaxed the cells to zero pressure, though a cube keeps a shear stress of about 1 GPa, and aged them: it put a vacancy (neutral, and +2) or a proton at each O, or a hydride beside each metal atom, relaxed, undid that and relaxed again, and kept any form that was over 0.04 eV lower with no O–O or metal–metal bond. A wider search can still find lower ones. A sputtered or ALD film isn't made so, and its structure may differ.", "known_errors": "Such a form is almost never the stable one, and many sites have none. Of about 2,100, 99% lay over the mean of the two neighbouring charges in HSE06, and a neutral H atom by 1.7 to 3.2 eV. In eight small radicals in r²SCAN, each element's largest principal values were on average within 3% of those of PySCF with all electrons. In another, whose spin lies in a p orbital of O, r²SCAN's isotropic part there was 50% too large, and HSE06's 4%. At a Zn with spin in its d shell, the core's term that is left out can exceed the isotropic coupling. In six defects' cells in r²SCAN, four k-points moved the largest isotropic coupling by at most 3%, though in three the gap closed, so a larger cell, which wasn't tried, might not hold the electron so. LAK's and HSE06's values are at r²SCAN's structure, and would differ at their own. No second code has repeated a film.", "lab_check": "Against the largest principal values at ten nuclei, of interstitial Zn in ZnSe, H in CaF₂, muonium in MgO and the radicals ZnH, GaO and InO, HSE06's median miss was 5%, with eight within 30%, which passes our bars of 15% and three quarters. r²SCAN's was 5%, and LAK's 6%. But the only Ga and In among them, in GaO and InO, were 46 and 68% too small in HSE06, 30 and 44% in r²SCAN, and 10 and 12% in LAK. We found no measured coupling of a vacancy, or in a film.", "series": "Hyperfine couplings: oxygen vacancies in amorphous Ga–Zn oxide (Ga:Zn = 2:1)", "cell": {"name": "cell 1, site 114", "atoms_with_no_defect": "Ga48 Zn24 O96", "side_Å": 12.83, "film's_density_g/cm³": 5.08}, "charge": "+1", "metals_about_the_vacant_site_in_the_perfect_film": "Ga3", "atoms_within_4_Å_of_the_defect_or_described_below,_by_their_numbers_in_this_cell,_xyz_in_Å": "the vacant site: 0.00 0.00 0.00; Ga 45: -0.23 1.55 -0.78; Ga 20: -1.28 -1.35 0.34; O 86: 0.15 -1.91 1.39; O 159: 1.35 0.94 -1.86; Ga 32: 1.64 -0.99 1.93; O 84: -1.83 2.04 0.23; O 147: -1.41 -2.08 -1.36; O 139: -2.42 -0.31 1.53; O 108: 1.28 0.58 2.64; O 109: -1.13 1.39 -2.46; O 149: 0.55 3.15 -0.22; O 136: 1.87 -2.33 -1.40; Ga 30: -2.26 1.52 1.96; Zn 58: 0.23 -2.39 -2.37; Ga 33: 0.34 0.88 -3.46; O 133: 3.25 -1.22 1.15; O 91: 3.44 1.51 -0.06; O 102: -2.26 -2.86 1.19; O 112: -0.94 2.13 3.06; Ga 27: 3.19 1.17 -1.85; O 161: 0.26 -0.95 -3.79; Zn 60: 2.40 3.07 0.44; Ga 4: -2.55 -3.42 -1.83; Ga 31: 0.22 -3.36 2.59", "electrons": "one more than O²⁻, OH⁻, H⁻ and H₂ need", "spin's_spread": {"r²SCAN": 0.049, "LAK": 0.053, "HSE06": 0.044}, "atom_with_the_most_spin_in_its_sphere": {"r²SCAN": "Ga 45", "LAK": "Ga 45", "HSE06": "Ga 45"}, "nuclei,_which_are_any_H_and_the_atoms_with_the_most_spin_or_contact_density": [{"nucleus": "⁶⁹Ga of atom 45", "neighbours": "O at 1.87, 1.91, 1.95 and 2.01 Å; nearest metal Ga at 2.81 Å", "from_the_defect_Å": 1.75, "in_the_perfect_film": "O at 1.86, 1.86, 1.90, 2.00 and 2.04 Å; nearest metal Ga at 2.83 Å", "moved_from_there_Å": 0.11, "spin_in_s,_p_and_d": {"r²SCAN": "0.070 0.062 0.009", "LAK": "0.068 0.058 0.008", "HSE06": "0.072 0.064 0.011"}, "isotropic_coupling_MHz": {"r²SCAN": 1368, "LAK": 1339, "HSE06": 1376}, "principal_values_MHz": {"r²SCAN": [1326, 1328, 1452], "LAK": [1294, 1296, 1428], "HSE06": [1332, 1334, 1463]}}, {"nucleus": "⁶⁹Ga of atom 20", "neighbours": "O at 1.86, 1.86, 1.95 and 1.98 Å; nearest metal Ga at 2.81 Å", "from_the_defect_Å": 1.9, "in_the_perfect_film": "O at 1.83, 1.87, 1.88 and 1.90 Å; nearest metal Ga at 2.77 Å", "moved_from_there_Å": 0.07, "spin_in_s,_p_and_d": {"r²SCAN": "0.057 0.049 0.011", "LAK": "0.055 0.046 0.010", "HSE06": "0.057 0.050 0.013"}, "isotropic_coupling_MHz": {"r²SCAN": 1118, "LAK": 1090, "HSE06": 1093}, "principal_values_MHz": {"r²SCAN": [1081, 1084, 1189], "LAK": [1051, 1054, 1166], "HSE06": [1055, 1058, 1166]}}, {"nucleus": "¹⁷O of atom 84", "neighbours_(and_how_many_O_each_metal_has)": "Ga at 1.85 Å (4 O), Ga at 1.85 Å (4 O), Ga at 1.95 Å (4 O)", "from_the_defect_Å": 2.75, "in_the_perfect_film": "Ga at 1.83 Å (4 O), Ga at 1.85 Å (4 O), Ga at 2.00 Å (5 O)", "moved_from_there_Å": 0.1, "spin_in_s,_p_and_d": {"r²SCAN": "0.008 0.039 0.000", "LAK": "0.008 0.042 0.000", "HSE06": "0.009 0.037 0.000"}, "isotropic_coupling_MHz": {"r²SCAN": -75.1, "LAK": -76.1, "HSE06": -76.7}, "principal_values_MHz": {"r²SCAN": [-66.9, -67.2, -91.1], "LAK": [-67.8, -68.2, -92.3], "HSE06": [-68.6, -68.9, -92.5]}}, {"nucleus": "¹⁷O of atom 159", "neighbours_(and_how_many_O_each_metal_has)": "Ga at 1.86 Å (4 O), Ga at 1.88 Å (4 O), Ga at 2.01 Å (4 O)", "from_the_defect_Å": 2.49, "in_the_perfect_film": "Ga at 1.83 Å (4 O), Ga at 1.87 Å (4 O), Ga at 2.04 Å (5 O)", "moved_from_there_Å": 0.25, "spin_in_s,_p_and_d": {"r²SCAN": "0.007 0.031 0.000", "LAK": "0.007 0.036 0.000", "HSE06": "0.007 0.030 0.000"}, "isotropic_coupling_MHz": {"r²SCAN": -66.9, "LAK": -67.6, "HSE06": -65.6}, "principal_values_MHz": {"r²SCAN": [-60.6, -60.7, -79.3], "LAK": [-60.8, -61.1, -80.8], "HSE06": [-59.4, -59.4, -78.0]}}, {"nucleus": "⁶⁹Ga of atom 4", "neighbours": "O at 1.81, 1.83, 1.86 and 1.96 Å; nearest metal Zn at 2.74 Å", "from_the_defect_Å": 4.65, "in_the_perfect_film": "O at 1.83, 1.83, 1.84 and 1.95 Å; nearest metal Zn at 2.76 Å", "moved_from_there_Å": 0.1, "spin_in_s,_p_and_d": {"r²SCAN": "0.006 0.005 0.000", "LAK": "0.005 0.005 0.000", "HSE06": "0.005 0.005 0.000"}, "isotropic_coupling_MHz": {"r²SCAN": 109, "LAK": 103, "HSE06": 98}, "principal_values_MHz": {"r²SCAN": [106, 106, 116], "LAK": [99, 100, 110], "HSE06": [95, 95, 104]}}, {"nucleus": "⁶⁹Ga of atom 31", "neighbours": "O at 1.79, 1.89, 1.89 and 1.89 Å; nearest metal Ga at 2.84 Å", "from_the_defect_Å": 4.25, "in_the_perfect_film": "O at 1.80, 1.81, 1.85 and 1.90 Å; nearest metal Zn at 3.08 Å", "moved_from_there_Å": 0.15, "spin_in_s,_p_and_d": {"r²SCAN": "0.005 0.004 0.001", "LAK": "0.004 0.004 0.001", "HSE06": "0.004 0.004 0.001"}, "isotropic_coupling_MHz": {"r²SCAN": 95, "LAK": 86, "HSE06": 81}, "principal_values_MHz": {"r²SCAN": [92, 92, 100], "LAK": [83, 84, 92], "HSE06": [78, 79, 87]}}], "ESR_pattern's_standard_deviation_mT": {"whole": {"r²SCAN": 71.0, "LAK": 69.4, "HSE06": 70.5}, "without_the_nucleus_that_adds_most": {"r²SCAN": 45.3, "LAK": 44.1, "HSE06": 44.1}}, "run_times": ["r²SCAN single point with spin, and hyperfine couplings, in VASP (167 atoms): 1,810 s on 16 vCPUs (AMD EPYC).", "LAK single point with spin, and hyperfine couplings, in VASP (167 atoms): 1,300 s on 16 vCPUs (Intel Xeon).", "HSE06 single point with spin, and hyperfine couplings, in VASP (167 atoms): 3,323 s on 32 vCPUs (Intel Xeon)."]}